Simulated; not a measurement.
{"material": "Pmmn RuB₂(110) on Fm-3m Fe₃Al(100)", "family": "joints between two conductors", "design": {"substrate": "Fe3Al", "film": "RuB2", "fit": 1}, "method": "One abrupt interface between two stoichiometric slabs in vacuum, at 0 K, with the film strained to the substrate. Indices are on the axes of each space group's standard setting. Each crystal was relaxed beforehand in r²SCAN+rVV10 in VASP. The learned potential PET-MAD ranked its faces and endings, and with D3 chose the arrangement, and but for magnetic metals and some other magnets set the film's thinning and inner displacements and each slab's far face, which DFT holds as they are. r²SCAN+rVV10 in our DFT code (PAW, 480 eV, dipole correction) relaxed up to 6 Å on each side of the interface, and the same atoms of each slab alone, for up to three pairs of endings. The values are those of the pair with the highest work of separation less the cost of its two cuts, which is the potential's less what the bare slabs gain in DFT.", "check_against_measurements": {"summary": "The works were compared with published values for 30 pairs. The 6 pairs of solid elements, whose values rest on estimated surface energies, were 0.27 J/m² off (root mean square), but the 24 of a metal on a carbide, nitride or boride, mostly measured as liquid drops and then raised by 28% (the median by which the solid metals' calculated surface energies exceed their liquids' measured surface tensions), were 1.3 J/m² too high on average, and their differences hardly beat predicting none (1.15 against 1.26 J/m²). The work functions of 41 faces, nearly all of elements, were 0.31 eV off, and 0.11 eV too low on average. Works between other compounds, and the distance, are unchecked. About a fifth of the library was added after this comparison: most of its magnets, ordered alloys and semimetals, every crystal of over 24 atoms, and those with Pr, Nd or a noble gas.", "properties": {"work of separation": {"bar": "missed, with an error in a change of 1.18 J/m², against a bar of 0.45 and 1.44 for predicting no change", "least_change_taken_as_resolved": "1.45 J/m²"}, "contact potential": {"bar": "missed, with an error in a change of 0.41 eV, against a bar of 0.30 and 0.82 for predicting no change", "least_change_taken_as_resolved": "0.45 eV"}}}, "warnings": ["r²SCAN often makes a magnetic metal's moments too large, as it may Fe₃Al's.", "Nothing tests how far the two crystals would react in time, or whether this interface could be grown. Other faces, endings or oxygen contents can give very different values."], "caution": "Some of these results are doubtful; see the notes after them.", "substrate": {"formula": "Fe3Al", "space_group": "Fm-3m", "lattice_lengths_A": [5.755, 5.755, 5.755], "face": "(100)", "cells_in_the_ending": 1, "outer_planes_before_relaxing": "Fe₂, FeAl at 1.4 Å, Fe₂ at 2.9 Å", "on_the_relaxed_bare_face": "each element's outermost atom lies at a depth of 0.0 Å for Fe and 1.5 Å for Al", "bare_work_function_eV": 4.06}, "film": {"formula": "RuB2", "space_group": "Pmmn", "lattice_lengths_A": [2.861, 4.645, 4.038], "face": "(110)", "cells_in_the_ending": 1, "outer_planes_before_relaxing": "B₂, Ru₂ at 0.5 Å, B₂ at 1.0 Å, B₂ at 2.4 Å", "on_the_relaxed_bare_face": "each element's outermost atom lies at a depth of 0.0 Å for B and 0.4 Å for Ru", "note": "The lattice lengths are the unstrained crystal's, and the bare levels the strained film's.", "bare_work_function_eV": 5.4}, "fit": "3 cells of RuB₂(110) on 4 of Fe₃Al(100), with [001] along [011], in 66.2 Å² and 154 atoms; the film is strained by +0.8% and −0.5% in the plane and +0.1% along its normal", "values": {"work_of_separation_J_per_m2": 4.18, "shortest_distance_across_A": 2.02, "contact_potential_eV": 1.35}, "standard_errors": {}, "definitions": {"work_of_separation_J_per_m2": "The energy to part the interface into two relaxed slabs, with the film still strained.", "shortest_distance_across_A": "The shortest distance between an atom of the substrate and one of the film.", "contact_potential_eV": "The film's work function less the substrate's, on the bare faces that join."}, "search": ["the learned potential PET-MAD, with D3's dispersion, relaxed 32 placings of 2 pairs of endings, and has a work of separation of 5.95 J/m² for this one", "Fe₃Al ends, before relaxing and in one cell of its face, in Fe₂, FeAl at 1.4 Å, Fe₂ at 2.9 Å", "RuB₂ ends, before relaxing and in one cell of its face, in B₂, Ru₂ at 0.5 Å, B₂ at 1.0 Å, B₂ at 2.4 Å", "the potential has no spin, and was given Cr in place of Fe", "in the search, magnetic Fe₃Al kept its bulk's structure throughout"], "other_endings": [], "bonding": "shortest distance across 2.02 Å (B–Fe, the film's atom first); contacts within 1.17 times their covalent radii and 0.7 Å of both atoms' shortest: B–Fe 25.7 per nm² at 2.02–2.43 Å, Ru–Fe 13.6 per nm² at 2.46–2.87 Å", "magnetism": ["bulk Fe₃Al is ferromagnetic, with 2.6 µB on Fe and 7.3 µB for each formula unit, which came lowest from 10 collinear starts in VASP's r²SCAN before it was relaxed, by 131 meV for each magnetic atom; longer and non-collinear orders weren't tried, and the real crystal's may differ", "in our DFT code's spheres, which differ from VASP's, its magnetic atoms nearest the interface have 2.2 to 2.8 µB on Fe, against 3.1 µB on Fe at the bare face; inside the slab they have 2.6 µB on Fe", "with spins started as in the bulk, the joined cell has 120.1 µB, and its parts 125.0"], "moments_of_the_structures_atoms_bohr_magnetons": [3.0, -0.1, 2.52, 2.52, 2.6, -0.11, 2.6, 2.64, 2.67, -0.1, 2.57, 2.62, 2.45, -0.11, 2.25, 2.72, 3.0, -0.1, 2.54, 2.53, 2.6, -0.11, 2.59, 2.6, 2.59, -0.1, 2.63, 2.44, 2.69, -0.12, 2.84, 2.46, 3.01, -0.1, 2.53, 2.54, 2.61, -0.11, 2.62, 2.61, 2.61, -0.1, 2.45, 2.57, 2.78, -0.1, 2.81, 2.65, 3.0, -0.1, 2.54, 2.53, 2.61, -0.11, 2.64, 2.61, 2.63, -0.11, 2.69, 2.7, 2.7, -0.12, 2.62, 2.38, -0.0, 0.0, -0.0, -0.01, 0.0, -0.0, 0.0, -0.0, -0.01, -0.01, 0.0, -0.0, 0.0, -0.0, -0.01, 0.0, 0.0, -0.0, 0.0, 0.0, 0.0, -0.0, -0.0, -0.0, 0.01, -0.0, 0.04, 0.12, -0.04, -0.06, -0.0, 0.0, -0.0, 0.0, 0.0, 0.0, 0.0, -0.0, -0.0, -0.0, 0.0, -0.0, -0.0, 0.0, -0.0, -0.01, 0.0, -0.0, 0.0, -0.0, 0.01, -0.01, 0.0, -0.01, 0.0, -0.02, 0.1, 0.13, -0.11, -0.03, 0.0, 0.0, -0.0, -0.0, 0.0, 0.0, -0.0, 0.0, -0.01, -0.0, 0.0, -0.0, 0.0, -0.0, -0.01, -0.01, 0.0, -0.0, 0.0, 0.0, 0.0, -0.02, 0.0, -0.0, -0.0, 0.0, 0.08, 0.07, -0.05, -0.05], "structure": {"cell_A": [[4.069, 0.0, 0.0], [0.0, 16.276, 0.0], [0.0, 0.0, 35.84]], "symbols": "Fe Al Fe Fe Fe Al Fe Fe Fe Al Fe Fe Fe Al Fe Fe Fe Al Fe Fe Fe Al Fe Fe Fe Al Fe Fe Fe Al Fe Fe Fe Al Fe Fe Fe Al Fe Fe Fe Al Fe Fe Fe Al Fe Fe Fe Al Fe Fe Fe Al Fe Fe Fe Al Fe Fe Fe Al Fe Fe B B Ru Ru B B B B Ru Ru B B B B Ru Ru B B B B Ru Ru B B B B Ru Ru B B B B Ru Ru B B B B Ru Ru B B B B Ru Ru B B B B Ru Ru B B B B Ru Ru B B B B Ru Ru B B B B Ru Ru B B B B Ru Ru B B B B Ru Ru B B B B Ru Ru B B", "substrate_atoms": 64, "positions_from_the_learned_potential_A": [[0.0, 0.0, 6.84], [2.03, 2.03, 6.84], [2.03, -0.0, 8.28], [-0.0, 2.03, 8.28], [2.03, 2.03, 9.72], [0.0, -0.0, 9.72], [-0.0, 2.03, 11.15], [2.03, -0.0, 11.15], [0.0, 0.0, 12.59], [2.03, 2.03, 12.59], [2.03, -0.0, 14.03], [0.0, 2.03, 14.03], [2.03, 2.03, 15.47], [0.0, 0.0, 15.47], [-0.0, 2.03, 16.91], [2.03, -0.0, 16.91], [-0.0, 4.07, 6.84], [2.03, 6.1, 6.84], [2.03, 4.07, 8.28], [-0.0, 6.1, 8.28], [2.03, 6.1, 9.72], [0.0, 4.07, 9.72], [-0.0, 6.1, 11.15], [2.03, 4.07, 11.15], [-0.0, 4.07, 12.59], [2.03, 6.1, 12.59], [2.03, 4.07, 14.03], [0.0, 6.1, 14.03], [2.03, 6.1, 15.47], [-0.0, 4.07, 15.47], [-0.0, 6.1, 16.91], [2.03, 4.07, 16.91], [-0.0, 8.14, 6.84], [2.03, 10.17, 6.84], [2.03, 8.14, 8.28], [-0.0, 10.17, 8.28], [2.03, 10.17, 9.72], [0.0, 8.14, 9.72], [-0.0, 10.17, 11.15], [2.03, 8.14, 11.15], [-0.0, 8.14, 12.59], [2.03, 10.17, 12.59], [2.03, 8.14, 14.03], [0.0, 10.17, 14.03], [2.03, 10.17, 15.47], [-0.0, 8.14, 15.47], [-0.0, 10.17, 16.91], [2.03, 8.14, 16.91], [4.07, 12.21, 6.84], [2.03, 14.24, 6.84], [2.03, 12.21, 8.28], [-0.0, 14.24, 8.28], [2.03, 14.24, 9.72], [0.0, 12.21, 9.72], [-0.0, 14.24, 11.15], [2.03, 12.21, 11.15], [4.07, 12.21, 12.59], [2.03, 14.24, 12.59], [2.03, 12.21, 14.03], [0.0, 14.24, 14.03], [2.03, 14.24, 15.47], [4.07, 12.21, 15.47], [-0.0, 14.24, 16.91], [2.03, 12.21, 16.91], [2.76, 7.82, 29.0], [1.59, 5.11, 29.0], [0.77, 8.66, 28.61], [3.59, 5.95, 28.61], [1.6, 6.71, 28.33], [2.76, 4.0, 28.34], [2.74, 6.34, 26.71], [1.62, 9.06, 26.72], [0.77, 7.11, 26.2], [3.59, 4.4, 26.2], [1.62, 5.17, 25.76], [2.73, 7.88, 25.76], [2.74, 4.83, 24.28], [1.62, 7.55, 24.28], [0.77, 5.61, 23.81], [3.59, 8.32, 23.81], [1.62, 9.1, 23.33], [2.73, 6.39, 23.33], [2.7, 8.72, 21.85], [1.64, 6.05, 21.83], [0.8, 4.12, 21.42], [3.61, 6.81, 21.34], [1.63, 7.56, 20.82], [2.75, 4.87, 20.91], [2.78, 7.22, 19.11], [1.76, 4.51, 19.36], [0.73, 7.98, 18.98], [3.75, 5.15, 19.01], [1.9, 6.11, 17.93], [2.79, 8.96, 18.53], [2.76, 2.4, 29.0], [1.59, 15.96, 29.0], [0.77, 3.24, 28.61], [3.59, 0.52, 28.61], [1.6, 1.29, 28.33], [2.76, 14.85, 28.34], [2.74, 0.92, 26.71], [1.62, 3.63, 26.72], [0.77, 1.68, 26.2], [3.59, 15.25, 26.2], [1.62, 16.02, 25.76], [2.73, 2.46, 25.76], [2.74, 15.68, 24.28], [1.62, 2.12, 24.28], [0.77, 0.19, 23.81], [3.59, 2.9, 23.81], [1.62, 3.67, 23.33], [2.73, 0.96, 23.33], [2.76, 3.32, 21.86], [1.67, 0.57, 21.85], [0.75, 14.98, 21.34], [3.65, 1.35, 21.39], [1.69, 2.11, 20.95], [2.72, 15.72, 20.73], [2.83, 1.72, 19.4], [1.61, 15.38, 19.2], [0.83, 2.62, 19.16], [3.69, 16.12, 18.86], [2.05, 1.98, 17.59], [2.9, 3.21, 18.54], [2.76, 13.25, 29.0], [1.59, 10.54, 29.0], [0.77, 14.09, 28.61], [3.59, 11.37, 28.61], [1.6, 12.14, 28.33], [2.76, 9.42, 28.34], [2.74, 11.77, 26.71], [1.62, 14.48, 26.72], [0.77, 12.53, 26.2], [3.59, 9.82, 26.2], [1.62, 10.6, 25.76], [2.73, 13.31, 25.76], [2.74, 10.26, 24.28], [1.62, 12.97, 24.28], [0.77, 11.04, 23.81], [3.59, 13.75, 23.81], [1.62, 14.53, 23.33], [2.73, 11.81, 23.33], [2.72, 14.21, 21.82], [1.58, 11.49, 21.87], [0.71, 9.51, 21.41], [3.55, 12.28, 21.43], [1.59, 13.03, 20.92], [2.66, 10.3, 21.0], [2.51, 12.69, 19.31], [1.53, 9.93, 19.47], [0.54, 13.37, 19.06], [3.45, 10.85, 19.16], [1.37, 11.39, 18.57], [2.24, 14.28, 17.9]], "relaxed_positions_A": [[0.0, 0.0, 6.84], [2.03, 2.03, 6.84], [2.03, 0.0, 8.28], [0.0, 2.03, 8.28], [2.03, 2.03, 9.72], [0.0, 0.0, 9.72], [0.0, 2.03, 11.15], [2.03, 0.0, 11.15], [-0.04, -0.01, 12.65], [1.98, 2.01, 12.62], [1.96, -0.01, 14.12], [-0.1, 2.05, 14.1], [1.89, 2.07, 15.45], [-0.1, 0.04, 15.61], [-0.21, 2.08, 16.97], [1.85, 0.07, 17.35], [0.0, 4.07, 6.84], [2.03, 6.1, 6.84], [2.03, 4.07, 8.28], [0.0, 6.1, 8.28], [2.03, 6.1, 9.72], [0.0, 4.07, 9.72], [0.0, 6.1, 11.15], [2.03, 4.07, 11.15], [-0.02, 4.05, 12.58], [2.04, 6.1, 12.58], [1.99, 4.05, 14.04], [0.0, 6.04, 13.96], [2.04, 6.08, 15.35], [-0.08, 4.14, 15.55], [0.05, 6.3, 17.01], [1.91, 4.33, 17.16], [0.0, 8.14, 6.84], [2.03, 10.17, 6.84], [2.03, 8.14, 8.28], [0.0, 10.17, 8.28], [2.03, 10.17, 9.72], [0.0, 8.14, 9.72], [0.0, 10.17, 11.15], [2.03, 8.14, 11.15], [0.01, 8.15, 12.58], [2.07, 10.22, 12.62], [2.06, 8.16, 13.97], [0.06, 10.22, 14.08], [2.13, 10.14, 15.51], [0.04, 8.06, 15.27], [0.01, 9.62, 17.08], [2.1, 8.0, 16.84], [4.07, 12.21, 6.84], [2.03, 14.24, 6.84], [2.03, 12.21, 8.28], [0.0, 14.24, 8.28], [2.03, 14.24, 9.72], [0.0, 12.21, 9.72], [0.0, 14.24, 11.15], [2.03, 12.21, 11.15], [4.12, 12.22, 12.63], [2.06, 14.24, 12.65], [2.18, 12.23, 14.18], [0.05, 14.21, 14.18], [2.1, 14.3, 15.58], [4.29, 12.08, 15.72], [0.13, 14.29, 17.02], [2.37, 12.42, 17.23], [2.83, 7.7, 29.21], [1.66, 4.98, 29.2], [0.83, 8.54, 28.82], [3.66, 5.82, 28.81], [1.67, 6.59, 28.54], [2.83, 3.87, 28.54], [2.81, 6.22, 26.92], [1.68, 8.93, 26.92], [0.83, 6.98, 26.41], [3.66, 4.27, 26.4], [1.69, 5.05, 25.96], [2.8, 7.76, 25.96], [2.8, 4.71, 24.49], [1.68, 7.42, 24.49], [0.83, 5.48, 24.01], [3.65, 8.2, 24.01], [1.68, 8.97, 23.54], [2.8, 6.26, 23.54], [2.79, 8.61, 22.05], [1.7, 5.91, 22.04], [0.84, 3.97, 21.6], [3.67, 6.68, 21.57], [1.7, 7.44, 21.06], [2.8, 4.73, 21.09], [2.83, 7.08, 19.48], [1.73, 4.38, 19.56], [0.83, 7.83, 19.16], [3.73, 5.06, 19.19], [1.73, 5.95, 18.51], [2.82, 8.72, 18.66], [2.83, 2.27, 29.21], [1.66, 15.83, 29.2], [0.83, 3.11, 28.82], [3.66, 0.4, 28.81], [1.67, 1.16, 28.54], [2.83, 14.72, 28.54], [2.81, 0.79, 26.92], [1.68, 3.5, 26.92], [0.83, 1.56, 26.41], [3.66, 15.12, 26.4], [1.69, 15.9, 25.96], [2.8, 2.33, 25.96], [2.8, 15.56, 24.49], [1.68, 2.0, 24.49], [0.83, 0.06, 24.01], [3.65, 2.77, 24.01], [1.68, 3.55, 23.54], [2.8, 0.84, 23.54], [2.81, 3.19, 22.05], [1.71, 0.47, 22.06], [0.82, 14.84, 21.57], [3.68, 1.24, 21.59], [1.72, 1.99, 21.1], [2.79, 15.59, 21.01], [2.82, 1.57, 19.56], [1.65, 15.25, 19.51], [0.79, 2.46, 19.27], [3.69, 15.95, 19.13], [1.85, 2.15, 17.5], [2.85, 3.12, 18.68], [2.83, 13.12, 29.21], [1.66, 10.41, 29.2], [0.83, 13.96, 28.82], [3.66, 11.25, 28.81], [1.67, 12.01, 28.54], [2.83, 9.3, 28.54], [2.81, 11.64, 26.92], [1.68, 14.35, 26.92], [0.83, 12.41, 26.41], [3.66, 9.69, 26.4], [1.69, 10.47, 25.96], [2.8, 13.18, 25.96], [2.8, 10.13, 24.49], [1.68, 12.85, 24.49], [0.83, 10.91, 24.01], [3.65, 13.62, 24.01], [1.68, 14.4, 23.54], [2.8, 11.69, 23.54], [2.79, 14.07, 22.04], [1.68, 11.34, 22.06], [0.81, 9.39, 21.59], [3.64, 12.13, 21.62], [1.68, 12.88, 21.11], [2.78, 10.17, 21.13], [2.72, 12.56, 19.57], [1.66, 9.8, 19.58], [0.7, 13.23, 19.24], [3.62, 10.64, 19.28], [1.59, 11.33, 18.74], [2.66, 14.14, 18.48]], "largest_force_eV_per_A": 0.066}, "notes_on_the_results": {"warnings": ["The joined cell has rearranged, moving an atom of B in RuB₂ by 2.0 Å, and another search could end elsewhere."]}, "run_times": ["structure search with the learned potential PET-MAD and D3 (154 atoms): 310 s on 16 vCPUs (AMD EPYC).", "r²SCAN+rVV10 relaxation of a slab in our DFT code, 3 runs (64 to 154 atoms): 152 to 3,629 s each on 16 vCPUs (AMD EPYC, Intel Xeon).", "r²SCAN+rVV10 single point of a slab in our DFT code (154 atoms): 493 s on 60 vCPUs (Intel Xeon).", "r²SCAN+rVV10 single point of a slab in our DFT code, 2 runs (64 to 90 atoms): 127 to 183 s each on 16 vCPUs (AMD EPYC, Intel Xeon)."]}